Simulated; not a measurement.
{"formula": "VCr2Ga", "space_group": "Ama2", "property": "magnetic ground state among collinear orders", "method": {"name": "r²SCAN", "program": "dft", "known_error": "On metals of V to Ni other than oxides and halides in our tests, it told rightly whether a magnet has a net moment or is an antiferromagnet in 82 of 96, made strong magnets' net moments 14% too large on average, and gave moments to 13 of 22 that have no magnetic order. Its competing phases and elements may have used one too. Put on one zero, their energies agreed within 0.13 meV per atom in nine of ten, but about one magnetic run in fifty ended in another state."}, "notes": ["The moments are spins alone, and a site's is that within a sphere whose radius is about 0.4 of its atom's shortest bond.", "A label such as Cr1 counts that element's sites, in the structure's order.", "Moments that are too large can reverse the polarisation's sign, as they do in iron.", "r²SCAN puts the magnetic metals Cr, Fe and Co too low in energy beside many of their compounds, so one that has been made can seem unstable, most of all where that element is among its competing phases.", "In our tests r²SCAN made most magnetic metals' net moments too large, a few by over half. A weak moment can be several times too large, and even a large one may not be real.", "r²SCAN's large moments on Cr made several metals' volumes over 5% too large in our tests."], "caution": "Some of these results are doubtful; see the notes after them.", "values": {"magnetic_order": "ferrimagnetic", "kind_of_order_is_decided_in_this_method": false, "net_moment_μB_per_formula_unit": 0.47, "magnetisation_T": 0.098, "site_moments_μB": {"V": -1.79, "Cr1": [2.75, -2.88], "Cr2": 2.56, "Ga": -0.03}, "spin_polarisation_at_fermi_level_percent": -32, "list_of_orders": [{"order": "the ground state's order (spins opposed in all of the Cr2–V pairs at 2.39 Å, all of the Cr1–Cr1 pairs at 2.42 Å, all of the Cr2–V pairs at 2.43 Å, half of the Cr1–Cr2 pairs at 2.91 Å and all of the Cr2–V pairs at 2.92 Å)", "energy_meV_per_magnetic_atom": -160}, {"order": "spins opposed in all of the Cr2–V pairs at 2.39 Å, all of the Cr1–Cr1 pairs at 2.42 Å, all of the Cr2–V pairs at 2.43 Å, half of the Cr1–Cr2 pairs at 2.91 Å and none of the Cr2–V pairs at 2.92 Å", "energy_meV_per_magnetic_atom": -139}, {"order": "Cr opposed to V (spins opposed in all of the Cr2–V pairs at 2.39 Å, none of the Cr1–Cr1 pairs at 2.42 Å, all of the Cr2–V pairs at 2.43 Å, none of the Cr1–Cr2 pairs at 2.91 Å and all of the Cr2–V pairs at 2.92 Å) (1.7 to 2.5 μB on Cr)", "energy_meV_per_magnetic_atom": 0}]}, "structure": {"cell": {"a": 4.832, "b": 6.831, "c": 6.81}, "sites": [["V", "4b", 0.25, 0.1248, 0], ["Cr", "4a", 0, 0, 0.3772], ["Cr", "4b", 0.25, 0.3699, 0.2592], ["Ga", "4b", 0.25, 0.2459, 0.6293]], "relaxed_in": "r²SCAN", "starting_structure": "a calculated one from the Open Quantum Materials Database"}, "ground_state": {"method": "r²SCAN", "program": "dft", "energy_above_hull_meV_per_atom": 59}, "notes_on_the_results": {"notes": ["By their coarse meshes of k-points, the list's energies can be several meV off.", "The polarisation is averaged over about 0.1 eV, and is negative since it favours the minority spin.", "Another structure of this formula, one built by analogy with a form of Mn₂VGa, in space group Fm-3m, lies 43 meV per atom below the crystal.", "The magnetic order is undecided, since the lowest states are too close to rank with confidence. One of them has opposed spins and no net moment, and the values are for another. Spins are opposed in all of the Cr2–V pairs at 2.39 Å and in all of the Cr1–Cr1 pairs at 2.42 Å.", "This is the lowest state found from 39 collinear starts. The list's distances and energies, per V or Cr atom, are from rougher runs with fewer k-points, on one structure close to the final one. With the two compared states relaxed and with the full k-points, this state lies 101 meV per V or Cr atom below the state that parallel spins led to. Some spins of a parallel start turned over by themselves, so there is no relaxed parallel state to compare with. The list leaves out further states, from +15.6 up.", "In its magnetic order, a distortion strains the crystal by up to 0.6% and shifts atoms by up to 0.06 Å, which is averaged out in the structure that is given."]}}